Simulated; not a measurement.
{"formula": "ScFeSi", "space_group": "Pnma", "property": "Bader charges", "method": {"name": "r²SCAN, with Bader's analysis of the density", "program": "our DFT code", "known_error": "In our tests on over 100 crystals, our DFT code's and VASP's mean charges of an element differed by 0.01 e in the median, and by about 0.3 e at most, in perchlorates, where our DFT code's match a calculation with all the electrons."}, "notes": ["A Bader charge is not an oxidation state: in a salt it's usually smaller, and in an alloy it also counts how the atoms share the space.", "Our own script averages the atoms' charges, and gives any maximum of the density on a bond between two like atoms of a non-metal or metalloid to those atoms.", "Electrons between the atoms, as in an electride, count as an atom's unless the density has a maximum there.", "The remaining notes are on the crystal's structure and ground state.", "r²SCAN can give a metal moments that are too large, or that the real one lacks, and can choose the wrong order."], "caution": "The crystal's structure or ground state is in some doubt; see the notes after the results.", "values": {"mean_charges_e": {"Sc": 1.52, "Fe": -0.23, "Si": -1.29}, "mean_basin_volumes_Å3": {"Sc": 10.8, "Fe": 14.8, "Si": 20.5}}, "structure": {"cell": {"a": 6.606, "b": 3.662, "c": 7.627}, "sites": [["Sc", "4c", -0.0316, 0.25, 0.1769], ["Fe", "4c", 0.3676, 0.25, 0.9407], ["Si", "4c", 0.2305, 0.25, 0.6249]], "relaxed_in": "r²SCAN", "starting_structure": "a calculated one from the Materials Project"}, "ground_state": {"method": "r²SCAN", "program": "our DFT code", "energy_above_hull_meV_per_atom": 0, "magnetic_order": "antiferromagnetic"}, "notes_on_the_results": {"notes": ["The remaining notes are on the crystal's structure and ground state.", "The crystal's relaxation moved far from the starting structure.", "In its magnetic order, a distortion shifts atoms by up to 0.02 Å, which is averaged out in the structure that is given."]}, "run_times": {"this_property": ["Our DFT code, r²SCAN single point with Bader charges (24 atoms, 240 k-points, spin-polarised): 3.0 min on 16 vCPUs (Intel Xeon)."]}}